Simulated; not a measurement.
{"formula": "Ca4EuO(BO3)3", "space_group": "Cm", "property": "orbital make-up of the electronic states", "method": {"name": "r²SCAN, with Löwdin's projections of the states", "program": "our DFT code", "known_error": "In our tests on 61 crystals, our DFT code and VASP agreed within 0.05 eV on a centre and 1 point on a share nine times in ten, but another choice of orbitals often changes a share by 10 to 60% of itself, and typically moves a centre by 0.1 eV, or by 0.3 for an early metal's d and 0.7 for a metal's p."}, "notes": ["Our DFT code projects the states on free atoms' orbitals, made orthogonal by Löwdin's method, and our own script averages over energy, so counts and shares are approximate.", "A shell's centre is the mean energy of the middle 80% of its filled states, over all its element's atoms, and its marks are the means around their 10% and 90% points. Its count includes its share of the bonds, so a formally empty shell has one too.", "What a shell has below the lowest energy that is counted, as in the 2s bands of N, O and F, is left out, so its count can be short.", "Energies are from the valence-band top, and states are counted down to −12 eV. A shell may have gaps between its marks, so its centre is a mean and needn't be a level. Weight in a distant band can pull a mark far out, and the centre too.", "The shares of the highest filled and the lowest empty state are means over any states that are degenerate with them. Those within 0.3 eV can differ, since a flatter band nearby can outweigh that state.", "The rest of the states lies in shells that aren't named, such as most elements' outer s, or in no orbital, as between the atoms. Most metals' empty p shells aren't projected on, so their neighbours' counts and shares take in part of that weight.", "The empty d shell of Ca is projected on for the shares, and not for the counts.", "The d shells of Ca and Eu are wide enough to take in part of the neighbours' states, so their weight in the filled states can be too high.", "These states are calculated without spin–orbit coupling, which would split Eu 4f.", "The remaining notes are on the crystal's structure and ground state.", "r²SCAN puts Eu's filled 4f levels too high, which narrows the gap of a compound of divalent Eu or closes it, and its volume can be 5% too small. It also binds trivalent Eu too weakly, by about 0.6 eV for each Eu atom beyond its usual error, in our test against measurement.", "Beside the open 4f shell of trivalent Ce, Eu or Yb, the gap in r²SCAN usually opens at the 4f levels, and was 4 to 8 times too narrow in our tests on five oxides.", "r²SCAN can choose the wrong magnetic order, or give one to a crystal that really has none."], "caution": "The crystal's structure or ground state is in some doubt; see the notes after the results.", "structure": {"cell": {"a": 8.057, "b": 16.033, "c": 3.567, "beta": 101.4}, "sites": [["Ca", "4b", 0, 0.113, 0], ["Ca", "4b", 0.1246, 0.3168, 0.3321], ["Eu", "2a", 0.3587, 0, 0.6734], ["B", "2a", 0.7336, 0, 0.3737], ["B", "4b", 0.3123, 0.194, 0.7569], ["O", "2a", 0.1841, 0, 0.0874], ["O", "2a", 0.5586, 0, 0.2772], ["O", "4b", 0.1552, 0.17, 0.5595], ["O", "4b", 0.3283, 0.2687, 0.9503], ["O", "4b", 0.32, 0.4255, 0.4212], ["O", "4b", 0.4523, 0.1442, 0.756]], "relaxed_in": "r²SCAN", "starting_structure": "a calculated one from the Open Quantum Materials Database"}, "values": {"filled_shells": {"Eu 5d": {"electrons_per_atom": 1.2, "centre_eV": -2.87, "lower_mark_eV": -5.4, "upper_mark_eV": -1.3}, "Eu 4f": {"electrons_per_atom": 6.2, "centre_eV": -0.94, "lower_mark_eV": -2.0, "upper_mark_eV": -0.3}, "B 2p": {"electrons_per_atom": 1.1, "centre_eV": -4.65, "lower_mark_eV": -5.1, "upper_mark_eV": -3.8}, "O 2p": {"electrons_per_atom": 5.1, "centre_eV": -2.82, "lower_mark_eV": -5.5, "upper_mark_eV": -1.1}}, "shares_within_0.3_eV_of_the_valence_band_top_percent": {"Eu 4f": 72, "O 2p": 23, "Eu 5d": 1, "Ca 3d": 1, "the rest": 2}, "shares_within_0.3_eV_of_the_conduction_band_bottom_percent": {"Eu 4f": 84, "O 2p": 13, "Ca 3d": 1, "the rest": 2}, "shares_of_the_highest_filled_state_percent": {"Eu 4f": 62, "O 2p": 34, "Ca 3d": 1, "Eu 5d": 1, "B 2p": 1, "the rest": 2}, "shares_of_the_lowest_empty_state_percent": {"Eu 4f": 83, "O 2p": 14, "Ca 3d": 1, "the rest": 2}, "other_spins_edge_below_the_valence_band_top_eV": 0.52, "other_spins_edge_above_the_conduction_band_bottom_eV": 3.7, "top_and_bottom_have_opposite_spins": false}, "ground_state": {"method": "r²SCAN", "program": "our DFT code", "energy_above_hull_meV_per_atom": 0, "magnetic_order": "ferromagnetic", "kind_of_order_is_decided_in_this_method": false}, "notes_on_the_results": {"notes": ["The remaining notes are on the crystal's structure and ground state.", "Its Eu has a moment of about 6 μB, which marks it as trivalent, or nearly so. The real trivalent ion has no moment in its ground state, since its orbital moment, which is left out here, cancels its spin. r²SCAN also puts its one empty majority-spin 4f level at or just above the Fermi level, which closes any real gap or makes it far too narrow.", "The magnetic order is undecided, since the lowest states are too close to rank with confidence."]}, "run_times": {"this_property": ["Our DFT code, r²SCAN single point with density of states, 2 runs (18 atoms, 144 k-points, 1,024-point k-mesh for the density of states, spin-polarised): 2.8 min each on 16 vCPUs (AMD EPYC).", "Of these, the runs added for the analysis of the shells (methods run: r²SCAN) used 44 vCPU-minutes.", "Of these, the runs added for the analysis of the band edges (methods run: r²SCAN) used 45 vCPU-minutes.", "A calculation may also rest on runs that weren't added for it."]}}